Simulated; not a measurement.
{"material": "amorphous SiO₂/largely crystalline HfO₂ with an oxide layer of 75% Ta and 25% In", "family": "dipole layers between amorphous silica and largely crystalline hafnia", "design": {"dopant": "In", "codopant": "Ta", "share": 75}, "added_cations_1e14_per_cm2": {"In": 1.81, "Ta": 5.44}, "method": "Learned potentials made this structure. NEP89 quenched the two films, and PET-MAD relaxed them, and then, with every mass set to 25 u, melted the middle of the stack at 5000 K, held it at 3200 K for 4.5 ps, cooled it to 1400 K in 9 ps and then to 100 K, and relaxed it. r²SCAN at 500 eV (PAW, Γ point, dipole correction) then relaxed it for up to 12 steps, towards 0.12 eV/Å. Atoms tagged 0 stayed where the potentials put them, and those tagged 2 moved as one body. The undoped stacks' and crystalline oxides' values were calculated beforehand in the DFT code, with the same PAW files. A threshold shift is the vacuum step of a blank, which is the same stack with a layer of HfO₂, less this stack's.", "check_against_measurements": "This method missed its check: for six elements, differences between mean shifts were 0.32 V off, where 0.25 was allowed and predicting no change gives 0.44. That supports a large change's direction, and not its size. The other quantities are unchecked. No measured shift was compared for In.", "limits": "There is no silicon channel, gate metal or fixed charge, and the layer was put at the interface by hand. The potentials have no explicit long-range electrostatics. PET-MAD's energies favour large dipoles more than r²SCAN's do, so it probably exaggerates differences between layers. The slab's free faces can set its gap. The melt's height is fixed by an assumed volume for each oxide, which the added thickness mostly repeats.", "note": "This is one small glass. Its step scatters from glass to glass by 0.6 to 1.2 V, depending on the layer, so only the mean of many is a prediction. A state's shares are as the DFT code divides it among the atoms, and another division would give other shares.", "zero_of_the_shifts": "The blank only adds HfO₂ to HfO₂, which should shift nothing, yet its vacuum step lies 0.26 ± 0.05 V from that of the stack with no layer, for an unknown cause. So the zero of these shifts is unsure by about that much, and those from the blank were mostly more negative than the measured ones. This layer's mean shift is negative from the blank and positive from the stack with no layer, so the calculation doesn't show which way it moves a threshold.", "threshold_shift_of_all_cells_V": {"mean": -0.148, "standard_error": 0.063, "cells": 125, "mean_from_the_stack_with_no_layer": 0.108}, "r2SCAN": {"vacuum_step_hafnia_less_silica_eV": -1.627, "slab_gap_eV": 3.654, "highest_filled_state_shares": {"Si": 0.0, "O": 0.96, "Hf": 0.02, "Ta": 0.02, "In": 0.0}, "lowest_empty_state_shares": {"Si": 0.0, "O": 0.47, "Hf": 0.05, "Ta": 0.13, "In": 0.34}, "threshold_shift_V": -0.214, "largest_force_left_eV_per_angstrom": 0.49, "dopants": {"In": {"effective_coordination_number": 4.13, "oxygen_bond_angstrom": 2.092, "share_of_its_oxygens_on_Si": 0.0, "share_of_its_oxygens_on_Hf": 0.8}, "Ta": {"effective_coordination_number": 4.46, "oxygen_bond_angstrom": 1.912, "share_of_its_oxygens_on_Si": 0.09, "share_of_its_oxygens_on_Hf": 0.61}}, "Si_O_Si_bridges": 47, "oxygens_on_one_Si": 2, "O_O_bonds": 0}, "structure_from_the_learned_potentials": {"cell_angstrom": [10.5, 10.5, 30.0], "elements": "Si O O O O Si Si O O O Si O Si O O Si Si O Si Si O O O O O O O Si O O Si O O O O O O O Si O Si Si O O Si O Si O O O O Si O O O O Si O O O Si O O Si O O Si O O Si Si Si O O O O Hf O O Hf Hf O O O O O Hf O O O O O Hf O O O Hf O O O O O O Hf O O Hf Hf Hf O O O O O Hf O O Hf Hf Hf O O Hf O O Hf O O O O Hf Hf O O Hf O Hf O Hf Hf O Hf Hf O O Ta O O O O O Ta O O Ta O O O O O O O In Ta Ta O Ta O O In", "tags": "11111010010010001101010101001101001111001001101010010010000111100101101111211121121112111212112221221111212212122111111222222121212211222212222211111111111111111111111111", "positions_angstrom": [[8.318, 2.867, 13.021], [6.641, 7.721, 12.409], [1.86, 8.298, 11.389], [8.317, 9.548, 12.714], [8.159, 4.494, 12.954], [1.683, 9.349, 6.095], [9.186, 6.856, 9.766], [3.358, 4.165, 8.69], [4.925, 0.256, 5.852], [8.786, 8.224, 10.527], [9.61, 0.079, 6.279], [5.833, 0.377, 8.319], [3.089, 1.935, 11.662], [0.012, 7.313, 8.971], [5.95, 8.423, 5.523], [5.747, 9.278, 8.589], [8.044, 1.772, 10.187], [2.199, 3.203, 12.128], [7.364, 8.308, 6.367], [5.914, 1.391, 12.138], [2.105, 6.207, 7.938], [0.268, 4.821, 12.756], [8.967, 1.576, 6.101], [9.09, 2.626, 14.45], [4.511, 8.769, 7.644], [5.654, 8.873, 10.133], [7.072, 8.589, 7.95], [4.584, 9.181, 6.049], [8.524, 0.23, 10.262], [2.452, 0.476, 12.041], [1.116, 0.447, 8.4], [4.485, 2.068, 12.457], [8.209, 4.13, 6.791], [3.106, 8.949, 5.372], [9.116, 6.944, 13.106], [2.586, 5.943, 12.436], [6.475, 1.814, 10.655], [5.711, 10.289, 12.299], [8.014, 2.541, 7.023], [8.266, 6.064, 8.692], [7.968, 8.071, 13.262], [0.682, 6.831, 7.566], [0.907, 7.991, 6.488], [0.022, 9.988, 11.875], [5.586, 8.772, 11.754], [1.533, 2.036, 8.385], [9.072, 9.632, 11.287], [8.243, 2.182, 8.595], [1.519, 4.971, 10.305], [2.145, 10.183, 7.407], [6.48, 2.259, 6.615], [1.509, 9.871, 11.323], [10.131, 0.107, 7.836], [10.202, 5.732, 6.91], [6.957, 2.009, 13.197], [7.892, 6.78, 6.198], [8.597, 5.654, 7.142], [3.987, 2.076, 7.425], [8.492, 9.428, 5.959], [9.321, 5.698, 10.86], [1.644, 4.712, 11.92], [3.549, 6.577, 10.105], [8.846, 2.498, 11.464], [5.31, 1.259, 7.056], [0.48, 10.253, 5.401], [3.438, 1.963, 10.081], [3.064, 2.584, 8.623], [1.396, 10.291, 9.795], [4.193, 8.12, 12.187], [2.675, 5.5, 9.258], [3.054, 7.21, 11.542], [9.328, 5.492, 12.447], [3.595, 7.723, 20.741], [5.65, 2.757, 18.601], [1.952, 9.265, 22.815], [0.294, 0.164, 20.99], [7.274, 9.54, 19.194], [8.725, 8.183, 19.533], [8.951, 9.265, 22.813], [3.837, 8.748, 15.95], [1.89, 6.735, 20.422], [3.703, 8.939, 24.627], [5.06, 10.373, 16.059], [3.843, 2.599, 20.57], [5.38, 2.533, 15.558], [1.948, 1.292, 22.613], [0.125, 4.056, 19.008], [0.253, 5.326, 20.922], [3.532, 5.236, 20.677], [5.452, 4.013, 22.813], [5.54, 0.263, 18.828], [8.952, 4.017, 22.817], [5.301, 6.523, 20.528], [8.961, 2.792, 18.767], [3.701, 1.246, 24.567], [0.201, 6.498, 24.578], [3.703, 10.378, 23.097], [8.972, 5.393, 18.966], [7.202, 6.497, 24.573], [1.953, 4.017, 22.812], [1.339, 5.803, 18.556], [7.176, 0.212, 20.981], [3.654, 0.147, 20.879], [5.561, 1.558, 20.485], [0.204, 3.687, 24.626], [7.221, 5.644, 20.959], [5.451, 7.793, 24.203], [0.201, 10.38, 23.098], [7.307, 4.161, 18.845], [7.2, 3.687, 24.628], [2.104, 2.472, 15.319], [0.201, 8.941, 24.626], [8.949, 1.293, 22.616], [1.636, 0.479, 18.742], [3.896, 3.888, 18.958], [5.522, 5.257, 18.978], [10.452, 3.77, 16.985], [8.953, 1.616, 20.499], [9.084, 6.567, 20.583], [8.951, 7.793, 24.204], [8.953, 6.544, 22.619], [3.703, 6.497, 24.575], [5.451, 2.541, 24.203], [5.449, 1.292, 22.617], [0.201, 1.247, 24.57], [1.954, 1.605, 20.454], [7.2, 8.938, 24.628], [6.003, 8.239, 19.959], [5.449, 6.54, 22.62], [0.267, 7.891, 20.823], [8.952, 2.542, 24.202], [1.951, 7.794, 24.207], [7.075, 6.389, 16.87], [7.209, 2.799, 20.579], [0.202, 5.132, 23.104], [5.453, 9.263, 22.811], [3.703, 5.131, 23.102], [7.202, 1.246, 24.574], [0.081, 9.375, 19.393], [7.202, 5.129, 23.101], [1.95, 6.544, 22.622], [1.952, 2.542, 24.199], [7.203, 10.38, 23.1], [3.702, 3.688, 24.627], [2.266, 10.176, 15.998], [5.704, 1.299, 16.988], [1.762, 8.252, 18.816], [9.924, 6.455, 16.308], [7.858, 8.195, 14.854], [3.587, 2.033, 17.356], [10.141, 8.626, 17.411], [3.724, 3.4, 15.605], [4.944, 7.605, 14.9], [7.628, 3.867, 16.886], [8.354, 7.675, 16.55], [7.407, 9.084, 17.308], [9.006, 0.192, 19.111], [10.392, 1.201, 16.634], [4.275, 8.155, 17.709], [4.281, 4.716, 14.462], [1.968, 3.196, 19.0], [3.813, 4.699, 17.022], [3.884, 9.244, 19.361], [1.76, 1.187, 16.813], [0.927, 7.162, 17.198], [2.166, 7.42, 15.919], [9.045, 2.662, 16.392], [0.18, 2.677, 20.637], [7.542, 1.298, 16.788], [5.319, 5.922, 15.879]]}, "structure_after_r2SCAN": {"cell_angstrom": [10.5, 10.5, 30.0], "elements": "Si O O O O Si Si O O O Si O Si O O Si Si O Si Si O O O O O O O Si O O Si O O O O O O O Si O Si Si O O Si O Si O O O O Si O O O O Si O O O Si O O Si O O Si O O Si Si Si O O O O Hf O O Hf Hf O O O O O Hf O O O O O Hf O O O Hf O O O O O O Hf O O Hf Hf Hf O O O O O Hf O O Hf Hf Hf O O Hf O O Hf O O O O Hf Hf O O Hf O Hf O Hf Hf O Hf Hf O O Ta O O O O O Ta O O Ta O O O O O O O In Ta Ta O Ta O O In", "tags": "11111010010010001101010101001101001111001001101010010010000111100101101111211121121112111212112221221111212212122111111222222121212211222212222211111111111111111111111111", "positions_angstrom": [[8.303, 2.777, 13.033], [6.625, 7.727, 12.434], [1.858, 8.253, 11.38], [8.306, 9.544, 12.696], [8.251, 4.409, 12.997], [1.683, 9.349, 6.095], [9.192, 6.83, 9.774], [3.358, 4.165, 8.69], [4.925, 0.256, 5.852], [8.756, 8.18, 10.539], [9.61, 0.079, 6.279], [5.833, 0.377, 8.319], [3.05, 1.895, 11.628], [0.012, 7.313, 8.971], [5.95, 8.423, 5.523], [5.747, 9.278, 8.589], [8.029, 1.73, 10.173], [2.139, 3.155, 12.07], [7.364, 8.308, 6.367], [5.876, 1.385, 12.108], [2.105, 6.207, 7.938], [0.325, 4.872, 12.778], [8.967, 1.576, 6.101], [8.975, 2.358, 14.467], [4.511, 8.769, 7.644], [5.665, 8.866, 10.13], [7.072, 8.589, 7.95], [4.584, 9.181, 6.049], [8.509, 0.186, 10.222], [2.424, 0.438, 12.024], [1.116, 0.447, 8.4], [4.435, 2.022, 12.421], [8.209, 4.13, 6.791], [3.106, 8.949, 5.372], [9.068, 6.907, 13.153], [2.672, 5.907, 12.415], [6.459, 1.784, 10.628], [5.722, 10.284, 12.29], [8.014, 2.541, 7.023], [8.266, 6.064, 8.692], [7.955, 8.084, 13.282], [0.682, 6.831, 7.566], [0.907, 7.991, 6.488], [0.008, 9.93, 11.838], [5.593, 8.775, 11.748], [1.533, 2.036, 8.385], [9.051, 9.599, 11.264], [8.243, 2.182, 8.595], [1.523, 4.992, 10.311], [2.145, 10.183, 7.407], [6.48, 2.259, 6.615], [1.497, 9.823, 11.302], [10.131, 0.107, 7.836], [10.202, 5.732, 6.91], [6.861, 2.068, 13.17], [7.892, 6.78, 6.198], [8.597, 5.654, 7.142], [3.987, 2.076, 7.425], [8.492, 9.428, 5.959], [9.323, 5.684, 10.886], [1.68, 4.705, 11.92], [3.572, 6.572, 10.084], [8.832, 2.407, 11.478], [5.31, 1.259, 7.056], [0.48, 10.253, 5.401], [3.436, 1.929, 10.059], [3.064, 2.584, 8.623], [1.399, 10.26, 9.78], [4.19, 8.139, 12.158], [2.675, 5.5, 9.258], [3.081, 7.195, 11.522], [9.355, 5.469, 12.476], [3.3, 7.083, 20.702], [5.401, 2.152, 18.605], [1.657, 8.575, 22.772], [-0.035, -0.508, 20.949], [6.964, 8.872, 19.084], [8.407, 7.697, 19.818], [8.656, 8.575, 22.771], [3.533, 8.264, 15.929], [1.628, 6.064, 20.383], [3.407, 8.249, 24.585], [4.825, 9.841, 16.026], [3.545, 1.949, 20.467], [5.119, 2.023, 15.501], [1.653, 0.602, 22.571], [-0.157, 3.43, 19.052], [-0.046, 4.649, 20.879], [3.242, 4.577, 20.623], [5.156, 3.323, 22.771], [5.288, -0.34, 18.753], [8.657, 3.327, 22.774], [4.999, 5.897, 20.482], [8.68, 2.202, 18.825], [3.406, 0.556, 24.525], [-0.095, 5.808, 24.535], [3.408, 9.688, 23.054], [8.675, 4.836, 18.906], [6.906, 5.807, 24.53], [1.657, 3.326, 22.769], [1.1, 5.123, 18.52], [6.89, -0.466, 20.922], [3.394, -0.506, 20.875], [5.277, 0.891, 20.459], [-0.091, 2.997, 24.584], [6.928, 4.944, 20.886], [5.156, 7.102, 24.161], [-0.095, 9.69, 23.055], [7.014, 3.533, 18.972], [6.905, 2.997, 24.586], [1.788, 1.914, 15.363], [-0.095, 8.25, 24.584], [8.654, 0.603, 22.574], [1.445, -0.214, 18.762], [3.615, 3.246, 18.844], [5.233, 4.655, 18.907], [10.129, 3.293, 17.014], [8.674, 0.911, 20.457], [8.793, 5.949, 20.554], [8.656, 7.103, 24.161], [8.657, 5.854, 22.577], [3.408, 5.806, 24.533], [5.156, 1.851, 24.16], [5.154, 0.602, 22.574], [-0.094, 0.556, 24.527], [1.683, 0.959, 20.431], [6.904, 8.248, 24.585], [5.674, 7.624, 19.945], [5.154, 5.85, 22.577], [0.015, 7.197, 20.792], [8.656, 1.851, 24.16], [1.655, 7.104, 24.164], [6.947, 5.665, 15.77], [6.917, 2.123, 20.623], [-0.093, 4.442, 23.062], [5.157, 8.573, 22.769], [3.407, 4.44, 23.059], [6.907, 0.556, 24.531], [-0.231, 8.688, 19.381], [6.907, 4.439, 23.059], [1.655, 5.854, 22.58], [1.656, 1.852, 24.157], [6.908, 9.69, 23.057], [3.406, 2.998, 24.584], [1.955, 9.666, 16.026], [5.461, 0.778, 16.933], [1.48, 7.584, 18.791], [9.75, 5.85, 16.074], [7.852, 8.248, 14.872], [3.365, 1.498, 17.332], [9.807, 7.865, 17.463], [3.422, 2.823, 15.543], [4.534, 7.16, 14.74], [7.343, 3.315, 16.978], [8.141, 6.968, 16.22], [7.085, 7.857, 17.423], [8.702, -0.454, 19.005], [10.125, 0.725, 16.727], [4.037, 7.643, 17.649], [3.815, 4.114, 14.294], [1.646, 2.481, 18.874], [3.555, 4.14, 16.923], [3.545, 8.634, 19.32], [1.479, 0.665, 16.89], [0.664, 6.488, 17.17], [1.925, 6.877, 15.953], [8.767, 2.192, 16.4], [-0.08, 2.001, 20.633], [7.298, 0.712, 16.736], [4.943, 5.378, 15.477]]}, "run_times": ["melt and quench of 2 cells with the learned potential PET-MAD, 64 runs (170 atoms): 2,376 to 5,275 s each on 4 vCPUs (AMD EPYC, Intel Xeon).", "r²SCAN relaxation, 128 runs (170 atoms): 103 to 959 s each on 16 vCPUs (AMD EPYC, Intel Xeon).", "HSE06 single point, 4 runs (170 atoms): 453 to 756 s each on 16 vCPUs (AMD EPYC, Intel Xeon)."]}